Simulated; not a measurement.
{"formula": "Fe2O3", "space_group": "Pbcn", "property": "phonon spectrum", "method": {"name": "harmonic phonons by finite displacements in r²SCAN+U", "program": "The DFT code for the forces and phonopy 4.13 for the interpolation, with our own scripts for the force constants and sums", "known_error": "In our tests of r²SCAN on magnetic insulators, mostly with a U, the highest optical frequency at Γ, without any longitudinal shift, was typically 1% from the measured one and at worst 35% (17 crystals), and the entropy, which lacks the spins' part, up to 22% too low (4)."}, "notes": ["The force constants are from frozen waves at 9 distinct wavevectors, on a superlattice that is at least 14 Å across.", "The LO–TO splitting is from Born charges and ε∞ found by perturbation theory with PBEsol+U, on the crystal as relaxed in PBEsol+U, with a U of 3.5 eV on Fe, so the longitudinal modes and the highest frequency are less sure than the rest.", "The sums over the modes are given whether or not the crystal survives to each temperature, and leave out anharmonicity, thermal expansion and the spins' part.", "An instability between the calculated wavevectors could be missed, as could a weak one to a uniform strain.", "The Debye temperature is that of a Debye spectrum with the same mean frequency, and can lie far from the usual one, which rests on the sound waves.", "The dispersion's lines are in the reciprocal axes of the conventional cell, and run from Γ up to the wave that doubles the primitive cell. A point with * is interpolated, which is least sure for the lowest branches, and can make a real mode imaginary. At ζ = 0 the longitudinal modes have their shift for that direction.", "Wavevectors q are in the reciprocal axes of the conventional cell.", "The remaining notes are on the crystal's structure and ground state.", "A real form can lie above another if it is made at high pressure or temperature. DFT can also misrank two forms, as r²SCAN puts rutile above anatase, and hcp Co above bcc.", "In our tests on oxides, the gap in r²SCAN with a U missed measured ones by 0.5 eV on average, and was about as often too wide as too narrow.", "r²SCAN+U can choose the wrong magnetic order, or give one to a crystal that really has none."], "values": {"has_imaginary_modes": false, "highest_frequency_cm-1": 671, "optical_frequencies_at_gamma_cm-1": [130, 138, 158, 164, 169, 173, 196, 205, 215, 222, 224, 229, 241, 246, 250, 263, 263, 269, 278, 279, 280, 295, 297, 307, 309, 311, 338, 357, 361, 364, 387, 392, 402, 409, 417, 420, 422, 425, 425, 429, 445, 459, 471, 484, 492, 522, 531, 539, 550, 550, 573, 590, 590, 617, 621, 661, 663], "frequencies_at_zone_boundary_cm-1": {"q = (1/2, 0, 0)": [87, 87, 97, 97, 164, 164, 170, 170, 182, 182, 198, 198, 208, 208, 219, 219, 244, 244, 263, 263, 274, 274, 286, 286, 298, 298, 334, 334, 340, 340, 368, 368, 380, 380, 387, 387, 404, 404, 420, 420, 463, 463, 466, 466, 470, 470, 483, 483, 526, 526, 546, 546, 584, 584, 611, 611, 619, 619, 663, 663], "q = (0, 0, 1/2)": [103, 103, 113, 113, 159, 159, 161, 161, 189, 189, 194, 194, 216, 216, 222, 222, 267, 267, 268, 268, 286, 286, 302, 302, 304, 304, 323, 323, 339, 339, 343, 343, 385, 385, 391, 391, 405, 405, 405, 405, 429, 429, 458, 458, 470, 470, 497, 497, 539, 539, 564, 564, 567, 567, 599, 599, 636, 636, 654, 654], "q = (0, 1/2, 0)": [113, 113, 130, 130, 148, 148, 151, 151, 174, 174, 192, 192, 216, 216, 240, 240, 250, 250, 261, 261, 291, 291, 297, 297, 311, 311, 314, 314, 334, 334, 355, 355, 374, 374, 379, 379, 396, 396, 411, 411, 414, 414, 453, 453, 478, 478, 511, 511, 513, 513, 537, 537, 600, 600, 608, 608, 636, 636, 671, 671], "q = (1/2, 0, 1/2)": [135, 135, 135, 135, 142, 142, 142, 142, 170, 170, 170, 170, 252, 252, 252, 252, 276, 276, 276, 276, 284, 284, 284, 284, 307, 307, 307, 307, 347, 347, 347, 347, 380, 380, 380, 380, 411, 411, 411, 411, 428, 428, 428, 428, 497, 497, 497, 497, 539, 539, 539, 539, 590, 590, 590, 590, 648, 648, 648, 648], "q = (1/2, 1/2, 0)": [135, 135, 139, 139, 148, 148, 148, 148, 166, 166, 171, 171, 239, 239, 240, 240, 259, 259, 275, 275, 277, 277, 291, 291, 314, 314, 314, 314, 329, 329, 332, 332, 370, 370, 371, 371, 414, 414, 418, 418, 433, 433, 445, 445, 486, 486, 494, 494, 502, 502, 539, 539, 609, 609, 623, 623, 623, 623, 671, 671], "q = (0, 1/2, 1/2)": [136, 136, 136, 136, 163, 163, 163, 163, 175, 175, 175, 175, 201, 201, 201, 201, 256, 256, 256, 256, 294, 294, 294, 294, 315, 315, 315, 315, 355, 355, 355, 355, 374, 374, 374, 374, 413, 413, 413, 413, 448, 448, 448, 448, 501, 501, 501, 501, 534, 534, 534, 534, 577, 577, 577, 577, 648, 648, 648, 648], "q = (1/2, 1/2, 1/2)": [141, 141, 141, 141, 156, 156, 156, 156, 175, 175, 175, 175, 200, 200, 200, 200, 276, 276, 276, 276, 286, 286, 286, 286, 322, 322, 322, 322, 341, 341, 341, 341, 377, 377, 377, 377, 418, 418, 418, 418, 440, 440, 440, 440, 498, 498, 498, 498, 533, 533, 533, 533, 579, 579, 579, 579, 651, 651, 651, 651]}, "dispersion_cm-1": {"(ζ, 0, 0)": {"ζ = 0": [0, 0, 0, 134, 138, 158, 165, 169, 173, 196, 205, 215, 222, 224, 229, 244, 246, 250, 263, 263, 269, 278, 279, 295, 297, 297, 309, 311, 338, 357, 361, 364, 387, 391, 392, 402, 409, 420, 422, 425, 425, 429, 445, 459, 471, 484, 492, 502, 531, 539, 549, 550, 573, 583, 590, 590, 617, 621, 661, 663], "ζ = 1/4*": [46, 50, 87, 119, 137, 148, 165, 179, 186, 194, 210, 210, 211, 220, 220, 229, 233, 255, 258, 264, 268, 280, 288, 289, 300, 301, 313, 317, 346, 351, 359, 368, 385, 387, 390, 392, 402, 410, 421, 423, 440, 448, 452, 467, 477, 481, 484, 495, 521, 530, 546, 559, 569, 590, 598, 601, 616, 623, 662, 663], "ζ = 1/2": [87, 87, 97, 97, 164, 164, 170, 170, 182, 182, 198, 198, 208, 208, 219, 219, 244, 244, 263, 263, 274, 274, 286, 286, 298, 298, 334, 334, 340, 340, 368, 368, 380, 380, 387, 387, 404, 404, 420, 420, 463, 463, 466, 466, 470, 470, 483, 483, 526, 526, 546, 546, 584, 584, 611, 611, 619, 619, 663, 663]}, "(0, ζ, 0)": {"ζ = 0": [0, 0, 0, 130, 138, 158, 165, 169, 173, 196, 205, 215, 222, 227, 229, 241, 246, 250, 263, 263, 269, 278, 279, 280, 295, 297, 307, 311, 338, 353, 357, 364, 387, 392, 402, 409, 409, 417, 420, 422, 425, 425, 429, 445, 471, 483, 492, 522, 531, 539, 550, 550, 573, 590, 590, 606, 617, 621, 661, 663], "ζ = 1/4*": [63, 71, 129, 140, 145, 148, 156, 162, 175, 179, 181, 187, 219, 228, 232, 241, 244, 250, 257, 276, 284, 285, 288, 290, 293, 307, 311, 321, 351, 353, 356, 358, 364, 379, 381, 394, 400, 412, 414, 416, 418, 437, 441, 448, 459, 489, 508, 512, 526, 530, 531, 543, 590, 598, 600, 612, 621, 629, 667, 667], "ζ = 1/2": [113, 113, 130, 130, 148, 148, 151, 151, 174, 174, 192, 192, 216, 216, 240, 240, 250, 250, 261, 261, 291, 291, 297, 297, 311, 311, 314, 314, 334, 334, 355, 355, 374, 374, 379, 379, 396, 396, 411, 411, 414, 414, 453, 453, 478, 478, 511, 511, 513, 513, 537, 537, 600, 600, 608, 608, 636, 636, 671, 671]}, "(0, 0, ζ)": {"ζ = 0": [0, 0, 0, 130, 139, 158, 165, 169, 173, 196, 205, 215, 222, 224, 229, 241, 246, 255, 263, 263, 269, 279, 280, 295, 297, 307, 309, 311, 332, 338, 357, 361, 387, 390, 392, 402, 409, 417, 420, 422, 425, 426, 429, 459, 471, 484, 492, 522, 531, 534, 539, 550, 550, 573, 590, 617, 621, 627, 661, 663], "ζ = 1/4*": [59, 63, 120, 131, 136, 153, 171, 176, 176, 178, 181, 199, 208, 214, 226, 241, 257, 264, 273, 274, 277, 279, 292, 295, 302, 302, 323, 325, 331, 336, 346, 366, 382, 383, 383, 405, 407, 414, 415, 420, 423, 426, 433, 465, 470, 478, 489, 504, 527, 548, 551, 552, 574, 578, 581, 609, 620, 638, 656, 659], "ζ = 1/2": [103, 103, 113, 113, 159, 159, 161, 161, 189, 189, 194, 194, 216, 216, 222, 222, 267, 267, 268, 268, 286, 286, 302, 302, 304, 304, 323, 323, 339, 339, 343, 343, 385, 385, 391, 391, 405, 405, 405, 405, 429, 429, 458, 458, 470, 470, 497, 497, 539, 539, 564, 564, 567, 567, 599, 599, 636, 636, 654, 654]}}, "density_of_states": {"bin_width_cm-1": 40, "percent_of_modes": [0, 1, 2, 8, 9, 7, 8, 11, 7, 8, 9, 5, 6, 6, 5, 4, 4]}, "mean_frequency_cm-1": 359, "mean_frequency_by_element_cm-1": {"Fe": 241, "O": 438}, "debye_temperature_of_the_mean_frequency_K": 689, "widest_gap_cm-1": 0, "zero_point_energy_meV_per_atom": 66.8, "vibrational_free_energy_meV_per_atom": {"50 K": 67, "100 K": 66, "200 K": 59, "298 K": 45, "600 K": -35, "1000 K": -196}, "vibrational_entropy_J_per_K_mol_atoms": {"50 K": 0.5, "100 K": 3.1, "200 K": 10.4, "298 K": 17.3, "600 K": 32.3, "1000 K": 44.5}, "isochoric_heat_capacity_J_per_K_mol_atoms": {"50 K": 1.6, "100 K": 6.5, "200 K": 14.9, "298 K": 19.2, "600 K": 23.2, "1000 K": 24.3}, "isochoric_specific_heat_at_298_K_J_per_g_K": 0.601, "mean_on_site_force_constant_N_per_m": {"Fe": 229, "O": 197}, "rms_displacement_along_one_axis_at_298_K_Å": {"Fe": 0.064, "O": 0.069}, "rms_displacement_along_one_axis_at_0_K_Å": {"Fe": 0.039, "O": 0.053}, "rms_displacement_by_axis_at_298_K_Å": {"Fe": {"a": 0.067, "b": 0.063, "c": 0.064}, "O": {"a": 0.07, "b": 0.067, "c": 0.071}}}, "measured": ["Measured on Fe2O3 (R-3c): Debye temperature 660 K (calorimetric, near 0 K, from T^3 law).", "Measured on Fe2O3 (hematite, R-3c): Debye temperature 641 K (polycrystal, 298 K, from elastic constants).", "Measured on Fe2O3 (hematite, R-3c): heat capacity 103.9 J/(mol K) (298 K).", "Measured on Fe2O3 (hematite, R-3c): heat capacity 104.8 J/(mol K), or 20.96 J/(K·mol of atoms) (298 K).", "Measured on Fe2O3 (haematite, R-3c): heat capacity 103.85 J/(mol K) (298 K).", "Measured on Fe2O3 (corundum-type alpha, R-3c): highest zone-centre phonon 614 cm⁻¹ (powder, Raman).", "Measured on Fe2O3 (corundum-type alpha, R-3c): highest zone-centre phonon 610 cm⁻¹ (powder, Raman spectroscopy).", "Measured on Fe2O3 (haematite, R-3c): standard entropy 87.4 J/(mol K) (298.15 K).", "Measured on Fe2O3 (hematite, R-3c): standard entropy 90 J/(mol K) (298 K).", "Measured on Fe2O3 (R-3c): standard entropy 87.4 J/(mol K) (from free-energy function at 298.15 K)."], "structure": {"cell": {"a": 7.423, "b": 5.07, "c": 5.241}, "sites": [["Fe", "8d", 0.113, 0.248, 0.0273], ["O", "4c", 0, 0.9527, 0.25], ["O", "8d", 0.1538, 0.3929, 0.4001]], "relaxed_in": "r²SCAN+U (U = 2.5 eV on Fe)", "starting_structure": "a calculated one from the Materials Project"}, "ground_state": {"method": "r²SCAN+U", "program": "dft", "energy_above_hull_meV_per_atom": 58, "magnetic_order": "antiferromagnetic"}, "notes_on_the_results": {"notes": ["The optical frequencies at Γ are without the shift of the longitudinal modes, which takes none above the highest.", "The zone's boundary is listed only where a wave doubles the cell. The softest mode there has 74% of its kinetic energy on Fe and 26% on O, and moves the atoms mostly along c.", "The spectrum has no gap wider than 6 cm⁻¹.", "The forces are those of its calculated antiferromagnetic order at 0 K.", "The remaining notes are on the crystal's structure and ground state.", "The crystal lies 58 meV per atom above another structure of this formula, a measured one (COD 2101167) in space group R-3c."]}, "run_times": {"this_property": ["r²SCAN+U single point, 103 runs (spin-polarised): from 25 s (20 atoms, 256 k-points) to 6.6 min (80 atoms, 64 k-points) on 16 vCPUs, summing to 4.2 h.", "PBEsol+U single point (20 atoms, 75 k-points, spin-polarised): 13 s on 4 vCPUs (AMD EPYC).", "PBEsol+U single point (20 atoms, 200 k-points, spin-polarised): 10 s on 16 vCPUs (AMD EPYC).", "PBEsol+U relaxation (20 atoms, 75 k-points, spin-polarised, 6 steps): 14 s on 16 vCPUs (AMD EPYC).", "PBEsol+U single point with band energies, 3 runs (20 atoms, 200 k-points, spin-polarised): from 16 s (bands at 64 k-points) to 26 s (bands at 135 k-points) on 16 vCPUs (AMD EPYC), summing to 61 s.", "PBEsol+U DFPT permittivity and Born charges with their ground state (20 atoms, 90 k-points, 144-point k-mesh for the field's response in a reduced basis, spin-polarised): 9.5 min on 16 vCPUs (AMD EPYC).", "phonopy, phonon spectrum and thermal properties from given force constants (20 atoms): 4 s on 4 vCPUs (AMD EPYC).", "phonopy, phonon density of states from given force constants (20 atoms): 3 s on 4 vCPUs (AMD EPYC).", "phonopy, phonon dispersion from given force constants (20 atoms): 2 s on 4 vCPUs (AMD EPYC).", "Together these used 70 vCPU-hours."]}}